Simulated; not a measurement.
{"formula": "CeCdBr6", "space_group": "C2/m", "property": "Bader charges", "method": {"name": "r²SCAN+rVV10, with Bader's analysis of the density", "program": "our DFT code", "known_error": "In our tests on over 100 crystals, our DFT code's and VASP's mean charges of an element differed by 0.01 e in the median, and by about 0.3 e at most, in perchlorates, where our DFT code's match a calculation with all the electrons."}, "notes": ["A Bader charge is not an oxidation state: in a salt it's usually smaller, and in an alloy it also counts how the atoms share the space.", "Our own script averages the atoms' charges, and gives any maximum of the density on a bond between two like atoms of a non-metal or metalloid to those atoms.", "The remaining notes are on the crystal's structure and ground state.", "r²SCAN leaves the 4f electron of trivalent Ce at the Fermi level, which can make an insulator a metal. A partly filled 4f shell has several states in r²SCAN, and a calculation can end in one that is up to 0.1 eV per atom above the lowest.", "The gap of a halide in r²SCAN+rVV10 is typically 25 to 35% too narrow, by our tests."], "caution": "The crystal's structure or ground state is in some doubt; see the notes after the results.", "values": {"mean_charges_e": {"Ce": 2.05, "Cd": 1.1, "Br": -0.52}, "mean_basin_volumes_Å3": {"Ce": 18.7, "Cd": 16.9, "Br": 37.0}}, "structure": {"cell": {"a": 6.841, "b": 11.695, "c": 6.841, "beta": 109.22}, "sites": [["Ce", "2a", 0, 0, 0], ["Cd", "2d", 0, 0.5, 0.5], ["Br", "4i", 0.2467, 0, 0.7537], ["Br", "8j", 0.245, 0.3335, 0.7449]], "relaxed_in": "r²SCAN+rVV10", "starting_structure": "a calculated one from the Alexandria database"}, "ground_state": {"method": "r²SCAN+rVV10", "program": "our DFT code", "energy_above_hull_meV_per_atom": 49, "magnetic_order": "none"}, "notes_on_the_results": {"notes": ["The remaining notes are on the crystal's structure and ground state.", "Its Ce comes out tetravalent, with no moment, which is doubtful in a compound without N, O, F or Cl: in our tests Ce was trivalent in all 30 such compounds that had a gap and a measured structure, though most of their formulas ask for that. So the real crystal, if it exists, may have moments on Ce, and then a narrower gap or none, whatever the method's usual error."]}, "run_times": {"this_property": ["Our DFT code, r²SCAN+rVV10 single point with Bader charges (8 atoms, 180 k-points): 2.6 min on 4 vCPUs (Intel Xeon)."]}}